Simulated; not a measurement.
{"formula": "GaTi2S4", "space_group": "Fd-3m", "property": "plasma frequency and Fermi velocity", "method": {"name": "r²SCAN", "program": "The DFT code and BoltzTraP2 26.3.1", "known_error": "In our tests on 28 metals, its plasma frequencies missed the measured ones by 13% in the median and were mostly too high, most of all in the magnets Fe and FeSn, at 1.7 and 2.6 times the measured."}, "notes": ["BoltzTraP2 interpolated the bands from 120 irreducible k-points. The sums over the Fermi surface are at 300 K, without spin–orbit coupling, averaged over magnetic domains. The plasma frequency is Drude's, unscreened. All electrons are taken to have one mean free path λ, which isn't calculated. Correlations that make electrons heavier are left out.", "These are the figures of the magnetic order that is given, and can change much with that order.", "The remaining notes are on the crystal's structure and ground state.", "Without a U, r²SCAN can turn an insulating sulfide or selenide with moments into a metal, as r²SCAN did GaV₄S₈ in our tests, though most such metals had no gap in HSE06 either.", "r²SCAN can give a metal moments that are too large, or that the real one lacks, and can choose the wrong order."], "caution": "Some of these results are doubtful; see the notes after them.", "structure": {"origin_choice": 2, "cell": {"a": 10.176}, "sites": [["Ga", "8a", 0.125, 0.125, 0.125], ["Ti", "16d", 0.5, 0.5, 0.5], ["S", "32e", 0.2552, 0.2552, 0.2552]], "relaxed_in": "r²SCAN", "starting_structure": "a calculated one from the Alexandria database"}, "values": {"plasma_frequency_eV": 1.08, "rms_fermi_velocity_1e5_m_per_s": 2.52, "resistivity_times_mean_free_path_1e-16_ohm_m2": 107}, "ground_state": {"method": "r²SCAN", "program": "dft", "energy_above_hull_meV_per_atom": 54, "magnetic_order": "antiferromagnetic"}, "notes_on_the_results": {"notes": ["On their own k-mesh, these sums have 0.13 states per eV and atom at the Fermi level.", "In this method it has few carriers, whose number rests on a slight overlap of the bands, so these figures are only rough.", "The remaining notes are on the crystal's structure and ground state.", "In its magnetic order, a distortion shifts atoms by up to 0.06 Å, which is averaged out in the structure that is given."]}, "run_times": {"this_property": ["r²SCAN single point with band energies, 5 runs (28 atoms, 216 k-points, spin-polarised): from 83 s (bands at 24 k-points) to 12 min (bands at 320 k-points) on 16 vCPUs (Intel Xeon), summing to 27 min.", "BoltzTraP2, band interpolation and Boltzmann transport, 3 runs (28 atoms, 18 bands): from 3 s (50 irreducible k-points) to 5 s (24 irreducible k-points) on 4 vCPUs (AMD EPYC), summing to 11 s.", "Together these used 7.1 vCPU-hours."]}}